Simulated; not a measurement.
{"formula": "EuAuSb", "space_group": "P6_3/mmc", "property": "the elastic constants, and the bulk, shear and Young's moduli, in HSE06", "method": {"name": "small strains in HSE06, starting from the crystal as relaxed in HSE06", "program": "dft", "run_in": "HSE06", "by_quantity": ["bulk modulus: HSE06, Hill's mean"], "in_general": "The crystal is relaxed in HSE06, with D3 dispersion if its ground state is in HSE06+D3 or has layers, chains or molecules, and strained slightly along each independent direction, in its magnetic order. Each cell's atoms are relaxed on a coarse k-mesh, and r²SCAN's change of stress on a fine one corrects for that, except in magnetic, correlated or nearly gapless insulators. The moduli are Hill's means at 0 K. The DFT code relaxes the crystal and each strained cell's atoms, and gives the stresses. Our own scripts combine them and fit the constants.", "caveats": ["Those differ slightly, which adds to the error of any difference between the runs, and can by itself fail a check."]}, "values": {"bulk_modulus_in_HSE06_in_GPa": 53, "shear_modulus_in_HSE06_in_GPa": 32, "Young's_modulus_in_HSE06_in_GPa": 79}, "structure": {"cell": {"a": 4.707, "c": 8.623}, "sites": [["Eu", "2a", 0, 0, 0], ["Au", "2c", "1/3", "2/3", 0.25], ["Sb", "2d", "1/3", "2/3", 0.75]], "relaxed_in": "HSE06", "starting_structure": "a measured one from the Crystallography Open Database"}, "notes_on_the_results": {"notes": ["The DFT code strained the relaxed crystal in HSE06. Its largest moment is 6.97 μB. Its stresses are corrected for a coarse k-mesh by runs of r²SCAN. r²SCAN has next to no gap there, so a second coarse mesh checks that correction.", "Elastic constants in GPa (atoms relaxed under strains of about 2%, x along a and y in the plane of a and b): C₁₁ = 134, C₁₂ = 55.5, C₁₃ = 23.1, C₃₃ = 58.5, C₄₄ = 25.7.", "A polycrystal, by Hill's mean: bulk modulus 52.8 GPa, shear modulus 31.7 GPa, Young's modulus 79.2 GPa, Poisson's ratio 0.25.", "With 144 k-points on the coarse mesh in place of 81, the bulk and shear moduli are 52.9 and 32.0 GPa, and single strains' stiffnesses move by up to 3%.", "Held at HSE06's lattice and not its own, and with its atoms relaxed, r²SCAN gives a bulk modulus of 51.6 GPa and a shear modulus of 26.9 GPa."], "on_the_method": {"caveats": ["The DFT code strained the relaxed crystal in HSE06. Its largest moment is 6.97 μB. Its stresses are corrected for a coarse k-mesh by runs of r²SCAN.", "With 144 k-points on the coarse mesh in place of 81, the bulk and shear moduli are 52.9 and 32.0 GPa, and single strains' stiffnesses move by up to 3%."]}}, "run_times": {"this_calculation": ["r²SCAN relaxation in a fixed cell for the elastic constants, 5 runs (6 atoms, 1,800 k-points, spin-polarised): from 63 s (1 step) to 6.2 min (6 steps) on 16 vCPUs, summing to 14 min.", "HSE06 relaxation in a fixed cell for the elastic constants, 5 runs (6 atoms, 81 k-points, spin-polarised): from 64 s (1 step) to 14 min (5 steps) on 16 vCPUs, summing to 25 min.", "r²SCAN single point for the elastic constants, 9 runs (6 atoms, spin-polarised): from 10 s (81 k-points) to 25 s (144 k-points) on 4 vCPUs (AMD EPYC), summing to 2.5 min.", "r²SCAN single point for the elastic constants, 5 runs (6 atoms, 1,800 k-points, spin-polarised): 22 s to 3.5 min each on 16 vCPUs, summing to 7.2 min.", "HSE06 single point for the elastic constants, 4 runs (6 atoms, 144 k-points, spin-polarised): 2.0 to 5.0 min each on 16 vCPUs, summing to 14 min.", "Together these used 16 vCPU-hours."]}}